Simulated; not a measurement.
{"formula": "K2YbMoO4(PO4)", "space_group": "Ibca", "property": "band gap", "method": {"name": "HSE06, without phonons or spin–orbit coupling", "program": "dft", "known_error": "We have no test on such magnets, and in our tests on 44 magnetic insulators of 3d metals HSE06 missed the measured gap by 0.7 eV on average."}, "notes": ["Spin–orbit coupling, which is left out, splits a partly filled f shell, and may change this gap markedly.", "Coordinates of k are in the reciprocal axes of the conventional cell.", "The remaining notes are on the crystal's structure and ground state.", "r²SCAN binds trivalent Yb too weakly, by about 0.6 eV for each Yb atom beyond its usual error, and divalent YbCl₂ by 0.4, in our tests against measurement. It also puts Yb's filled 4f levels too high, which narrows the gap of a compound of divalent Yb or closes it.", "r²SCAN can choose the wrong magnetic order, or give one to a crystal that really has none."], "caution": "The crystal's structure or ground state is in some doubt; see the notes after the results.", "structure": {"cell": {"a": 6.822, "b": 12.049, "c": 19.653}, "sites": [["K", "16f", 0.032, 0.0816, 0.1562], ["Yb", "8d", 0.25, 0.3251, 0], ["Mo", "8e", 0, 0.25, 0.3364], ["P", "8d", 0.25, 0.0696, 0], ["O", "16f", 0.0565, 0.1345, 0.7858], ["O", "16f", 0.0756, 0.151, 0.0081], ["O", "16f", 0.211, 0.221, 0.3873], ["O", "16f", 0.2304, 0.007, 0.5617]], "relaxed_in": "r²SCAN", "starting_structure": "a calculated one from the Materials Project"}, "values": {"band_gap_eV": 4.78, "gap_type": "direct", "valence_top_at": "zone-boundary point k = (0, 0, 1)", "conduction_bottom_at": "zone-boundary point k = (0, 0, 1)", "least_direct_gap_eV": 4.78, "band_gap_with_spin_orbit_eV": null}, "ground_state": {"method": "r²SCAN", "program": "dft", "energy_above_hull_meV_per_atom": 0, "band_gap_eV": 0.99, "band_gap_with_spin_orbit_eV": 0.79, "magnetic_order": "ferromagnetic", "kind_of_order_is_decided_in_this_method": false}, "notes_on_the_results": {"notes": ["Both edges belong to the minority spin.", "The valence bands are as high at Γ, to within 0.01 eV.", "HSE06 with spin–orbit coupling isn't set up here for magnets. The change that the coupling makes in r²SCAN would leave a gap of 4.58 eV, but what it does to this partly filled shell there needn't hold in HSE06.", "The remaining notes are on the crystal's structure and ground state.", "The magnetic order is undecided, since the lowest states are too close to rank with confidence.", "The gap depends on the order: in r²SCAN and on the same k-points, another state, with opposed spins and no net moment, has a gap that is 0.06 eV wider.", "The ground state's band edges weren't searched for again with spin–orbit coupling, so its gap with that may be too wide."]}, "run_times": {"this_property": ["HSE06 single point with band energies (52 atoms, 12 k-points, bands at 6 k-points, spin-polarised): 27 min on 32 vCPUs (AMD EPYC)."]}}